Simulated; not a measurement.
{"formula": "Sc6GeAs3S2", "space_group": "C2/m", "property": "relaxed structure and formation energy", "method": {"name": "r²SCAN", "program": "dft", "known_error": "On compounds other than oxides and halides in our tests, it missed measured formation enthalpies by 0.06 eV per atom and volumes by 1.6% on average. Its competing phases and elements may have used any of our builds. Put on one zero, their energies agreed within 0.13 meV per atom in nine of ten, but about one magnetic run in fifty ended in another state."}, "notes": ["A learned potential took the relaxation's first steps, and DFT finished it. No distortion of lower symmetry was looked for, except any that an order of spins or orbitals brings, so the crystal may be unstable against one.", "The hull is built from a list of measured and predicted phases of these elements, in the same method. Most of those were relaxed by a learned potential and then loosely by DFT, which in a few left the potential's cell as it was.", "In our tests the cohesive energies of 22 transition metals missed by 0.4 eV per atom on average, and a compound carries its elements' errors in proportion.", "The states at the Fermi level are averaged over about 0.1 eV.", "A label such as Sc1 counts that element's sites, in the structure's order.", "The formation energy is relative to hcp Sc (ferromagnetic in r²SCAN, unlike the real metal; the moments lower that metal by about 40 meV per Sc atom), diamond Ge, black As (not its usual form) and orthorhombic S₈.", "Our list of phases has no other structure of this formula, so none was compared."], "structure": {"cell": {"a": 16.628, "b": 3.819, "c": 7.655, "beta": 103.19}, "sites": [["Sc", "4i", 0.1657, 0, 0.0828], ["Sc", "4i", 0.1664, 0, 0.5849], ["Sc", "4i", 0.4989, 0, 0.751], ["Ge", "2a", 0, 0, 0], ["As", "2c", 0, 0, 0.5], ["As", "4i", 0.3322, 0, 0.1679], ["S", "4i", 0.3312, 0, 0.662]], "relaxed_in": "r²SCAN", "before_relaxation": {"source": "a calculated one from the Alexandria database", "space_group": "C2/m", "cell": {"a": 16.639, "b": 3.824, "c": 7.675, "beta": 103.12}, "sites": [["Sc", "4i", 0.1664, 0, 0.0846], ["Sc", "4i", 0.167, 0, 0.5841], ["Sc", "4i", 0.4982, 0, 0.7498], ["Ge", "2a", 0, 0, 0], ["As", "2c", 0, 0, 0.5], ["As", "4i", 0.3329, 0, 0.1676], ["S", "4i", 0.3314, 0, 0.6624]]}}, "values": {"formation_energy_eV_per_atom": -1.671, "energy_above_hull_meV_per_atom": 13, "cohesive_energy_eV_per_atom": 5.22, "band_gap_eV": 0.0, "states_at_fermi_level_per_eV_per_atom": 0.21, "unenhanced_sommerfeld_coefficient_mJ_per_K2_per_mol_of_atoms": 0.49, "density_g_per_cm3": 4.43, "volume_Å3_per_atom": 19.72, "magnetic_order": "none", "dimensions_of_bonding": 3, "is_polar": false, "nearest_neighbours_Å": {"Sc–S": 2.67, "Sc–As": 2.68, "Sc–Ge": 2.68}, "neighbours": {"Sc1": "1 Ge at 2.68 Å, 3 As (1 at 2.70 and 2 at 2.71 Å) and 2 S at 2.72 Å", "Sc2": "3 S (1 at 2.67 and 2 at 2.69 Å) and 3 As (2 at 2.68 and 1 at 2.69 Å) [ScS₃As₃ octahedron]", "Sc3": "2 Ge at 2.69 Å, 3 As (2 at 2.71 and 1 at 2.73 Å) and 1 S at 2.72 Å", "Ge": "6 Sc (2 at 2.68 and 4 at 2.69 Å) [octahedron]", "As1 and As2": "6 Sc at 2.68 to 2.73 Å", "S": "6 Sc (1 at 2.67, 2 at 2.69 and 3 at 2.72 Å)"}, "shortest_distances_of_other_pairs_Å": {"Sc–Sc": 3.79, "Ge–Ge": 3.82}, "lowest_mixture_of_other_formulas": [{"formula": "Sc6As5S", "space_group": "C2/m", "share_of_atoms": 0.6, "formation_energy_eV_per_atom": -1.706, "structure_is_from": "Alexandria"}, {"formula": "Sc3GeS2", "space_group": "Immm", "share_of_atoms": 0.35, "formation_energy_eV_per_atom": -1.76, "structure_is_from": "Alexandria"}, {"formula": "ScGe", "space_group": "Cmcm", "share_of_atoms": 0.05, "formation_energy_eV_per_atom": -0.895, "structure_is_from": "the Materials Project"}], "energy_above_that_mixture_meV_per_atom": 13}, "notes_on_the_results": {"notes": ["Through its 3 As and 2 S, Sc1 shares edges with 8 Sc, and corners with 9 Sc (Sc–S/As–Sc 88 to 179°). Through its 3 As and 3 S, Sc2 shares edges with 12 Sc, and corners with 6 Sc (Sc–S/As–Sc 178 to 180°). Through its 3 As and 1 S, Sc3 shares edges with 5 Sc, and corners with 10 Sc (Sc–S/As–Sc 88 to 180°). That count leaves out Ge.", "No lower state came from starting with parallel spins."]}, "run_times": {"relaxation_and_ground_state": ["The learned potential PET-MAD, first guess at the structure, which DFT may not use (12 atoms): 15 s on 4 vCPUs (AMD EPYC).", "r²SCAN single point, 2 runs (12 atoms): 16 s (36 k-points, spin-polarised) and 17 s (162 k-points, light settings) on 4 vCPUs (AMD EPYC).", "r²SCAN single point, 3 runs (12 atoms): from 11 s (162 k-points, spin-polarised, light settings) to 15 s (450 k-points) on 16 vCPUs (AMD EPYC), summing to 38 s.", "r²SCAN relaxation (12 atoms, 160 k-points, 5 steps): 15 s on 16 vCPUs (AMD EPYC).", "r²SCAN single point with band energies (12 atoms, 200 k-points, bands at 282 k-points): 13 s on 16 vCPUs (AMD EPYC).", "Together these used 21 vCPU-minutes."]}}